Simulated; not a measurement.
{"fragment": "CH2CH(CH2)O", "formula": "C3H5O", "face": "Rh(100)", "about": "Part of a network of reactions for the thermal atomic layer deposition of Rh on itself. The slab was cut from the crystal at rev-vdW-DF2's lattice (a = 3.811 Å), and is 7.6 Å thick, with its lowest 60% of atoms held. In rev-vdW-DF2 its surface energy is 14% above that of the lowest face that was tried, (111). In rev-vdW-DF2's tests of this slab with Cl, CO and an adatom, a finer k-mesh than the energies' moved an energy of adsorption by up to 0.01 eV (0.6%), a wider cell (where the site was the same) by 0.007 eV (0.4%), and more held layers by 0.02 eV (1.1%), where the percentages are of those energies' mean size.", "method": "Plane-wave PAW DFT. rev-vdW-DF2 made the structures and vibrations, from starts that learned potentials proposed, and r²SCAN+rVV10, optB88-vdW and RPBE are single points on those structures. optB88-vdW is close kin to rev-vdW-DF2, so their agreement shows little, and RPBE has no dispersion, so it binds large fragments too weakly. A star marks what is adsorbed. Each fragment is alone in its cell on a clean face, where a film that grows is crowded and rough. Energies are electronic, with no zero-point energy unless they say so. The slab is Rh80, with its lowest 48 atoms held, in a cell of 1.16 nm² by 25 Å, with a dipole correction. Its k-mesh is 2×2 shifted for structures and 3×3 for energies, which are extrapolated from a Gaussian smearing of 0.2 eV. Each energy had a search for lower electronic states. rev-vdW-DF2's also tested for a magnet, and the other methods have spin only where it found one. Free molecules and solids were relaxed in rev-vdW-DF2 too, in cells and meshes of their own, and each method has one cutoff for them and the slab. Atoms count as bonded within 1.22 times the sum of their covalent radii plus 0.1 Å, and hollows of different stacking aren't told apart. Wavenumbers are with the slab held still, so by the reduced mass the stretch of a bond to one of its atoms is too low, by up to about half where that atom is much the lighter.", "search": "The learned potential PET-MAD relaxed 112 starts, which were made by docking it at random sites. It then tried 64 changes to the lowest. Another learned potential relaxed 144 more starts. DFT relaxed 3 of the proposed structures.", "known_errors": ["Against 9 binding energies of H, O and small molecules on Ru, Rh and Ir, derived from measurements, the mean absolute error was 0.33 eV (29% of the mean size) in rev-vdW-DF2, 0.49 (43%) in r²SCAN+rVV10, 0.33 (29%) in optB88-vdW and 0.29 (25%) in RPBE. In rev-vdW-DF2, all of them were too strong. RPBE's error is mostly that of NH₃ and two alkanes, which it binds too weakly or not at all. In rev-vdW-DF2, 7 differences between them of over 0.2 eV (0.61 on average) were 25% off, and 100% had the right sign. So rev-vdW-DF2 missed our pass mark (0.2 eV and 25%, with differences under 50% off and 85% right in sign). Trends between faces are barely tested. No measured case had a halogen, a precursor or a large ligand, or was on Mo or a compound.", "A random 75 early fragments were searched again, about three times as hard and from another seed. In rev-vdW-DF2 that found a state over 0.1 eV lower (3% of a mean formation energy) in 6 of them, by at most 0.8 eV. The larger ones among them had had about 50 to 65 starts on PET-MAD, where later ones have 112."], "first_starts_that_became_something_else_on_PET-MAD": {"CH2C(CH2)O* + H*": 22, "cyclo[CH(O)CH2CH2]*": 10, "cyclo[CH(CH2)CH2O]*": 5, "CH2CH(CH)O* + H*": 4, "others": 4}, "formation_energy_eV": {"reaction": "3 CH4(g) + H2O(g) → CH2CH(CH2)O* + 4.5 H2(g)", "rev-vdW-DF2": 2.36, "r²SCAN+rVV10": 2.46, "optB88-vdW": 2.31, "RPBE": 4.05, "range": "1.74 eV, 62% of their mean size (0.15 eV without RPBE)", "signs": "agree"}, "in_rev-vdW-DF2": {"bonded": "C to 1 Rh (×2); O to 2 Rh", "bonds_to_the_slab_Å": {"C1–Rh(s)": [2.08], "C6–Rh(s)": [2.08], "O9–Rh(s)": [2.08, 2.08]}, "own_bonds_Å": {"C1–H2": 1.1, "C1–H3": 1.1, "C1–C4": 1.52, "C4–H5": 1.11, "C4–C6": 1.52, "C6–H7": 1.1, "C6–H8": 1.1, "C4–O9": 1.46}, "bader_charge_e": -0.61, "bader_charges_e": {"C1": -0.13, "H2": 0.02, "H3": 0.02, "C4": 0.45, "H5": 0.03, "C6": -0.13, "H7": 0.02, "H8": 0.02, "O9": -0.91}, "work_function_eV": {"clean": 5.37, "with_it": 4.97}, "d_band_centre_of_the_bonded_atoms_when_clean_eV": -1.69, "largest_move_of_a_slab_atom_Å": 0.09, "wavenumbers_cm-1": "115 136 207 347 376 421 437 501 634 636 660 779 885 931 984 1032 1086 1122 1225 1236 1366 1388 2804 2931 2936 2993 2995", "poses_and_their_eV_above_it_on_the_structures_mesh": [["C to 1 Rh (×2); O to 2 Rh", 0.0], ["C to 1 Rh; C to 2 Rh; O to 1 Rh", 0.46]], "structure_Å": "C1 0.00 0.00 2.07; H2 0.91 0.53 2.38; H3 -0.04 -0.98 2.57; C4 -1.25 0.80 2.35; H5 -1.25 1.14 3.42; C6 -2.51 0.00 2.07; H7 -3.42 0.53 2.38; H8 -2.46 -0.98 2.57; O9 -1.25 2.05 1.60; Rh(s) 0.11 -0.43 0.04; Rh(s) -2.62 -0.43 0.04; Rh(s) -2.65 2.27 0.08; Rh(s) 0.14 2.27 0.08"}, "run_times": ["a search for a fragment's poses with the learned potential PET-MAD (89 atoms): 798 s on 16 vCPUs (Intel Xeon).", "relaxations with a learned potential, and not DFT (89 atoms): 9 s on one shared H100.", "rev-vdW-DF2 relaxation of a slab, 4 runs (80 to 89 atoms): 67 to 234 s each on 16 vCPUs (AMD EPYC, Intel Xeon).", "rev-vdW-DF2 single point on a slab, with a search for lower electronic states, 3 runs (80 to 89 atoms): 36 to 661 s each on 16 vCPUs (AMD EPYC).", "r²SCAN+rVV10 single point on a slab, with a search for lower electronic states, 2 runs (80 to 89 atoms): 157 to 406 s each on 16 vCPUs (AMD EPYC, Intel Xeon).", "optB88-vdW single point on a slab, with a search for lower electronic states, 2 runs (80 to 89 atoms): 129 to 162 s each on 16 vCPUs (Intel Xeon).", "RPBE single point on a slab, with a search for lower electronic states, 2 runs (80 to 89 atoms): 75 to 153 s each on 16 vCPUs (Intel Xeon).", "rev-vdW-DF2 force constants of an adsorbate by finite differences in the DFT code, 2 runs (89 atoms): 746 to 1,079 s each on 16 vCPUs (Intel Xeon)."]}